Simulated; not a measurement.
{"formula": "In4Sn3O12", "space_group": "P1", "property": "relaxed structure and formation energy", "method": {"name": "r²SCAN", "program": "dft", "known_error": "On oxides and halides in our tests, it missed measured formation enthalpies by 0.07 eV per atom and volumes by 1% on average. Its competing phases and elements may have used any of our builds. Put on one zero, their energies agreed within 0.13 meV per atom in nine of ten, but about one magnetic run in fifty ended in another state."}, "notes": ["A learned potential took the relaxation's first steps, and DFT finished it. No distortion of lower symmetry was looked for, except any that an order of spins or orbitals brings, so the crystal may be unstable against one.", "The values with spin–orbit coupling rest on a further run, with no atom moved. All the others leave it out.", "The hull is built from a list of measured and predicted phases of these elements, in the same method. Most of those were relaxed by a learned potential and then loosely by DFT, which in a few left the potential's cell as it was.", "A label such as In1 counts that element's sites, in the structure's order.", "The relaxed crystal is itself among the listed phases, one from the Materials Project.", "The gap of an oxide of Zn, Cd, In or tetravalent Sn in r²SCAN is often half the real one."], "values": {"formation_energy_eV_per_atom": -1.82, "energy_above_hull_meV_per_atom": 39, "cohesive_energy_eV_per_atom": 4.63, "band_gap_eV": 1.8, "gap_is_direct": false, "least_direct_gap_eV": 1.82, "density_g_per_cm3": 7.24, "volume_Å3_per_atom": 12.17, "magnetic_order": "none", "formation_energy_with_spin_orbit_eV_per_atom": -1.815, "band_gap_with_spin_orbit_eV": 1.8, "least_direct_gap_with_spin_orbit_eV": 1.82, "dimensions_of_bonding": 3, "is_polar": true, "nearest_neighbours_Å": {"Sn–O": 2.02, "In–O": 2.09}, "neighbours": {"In1 and In8": "7 O at 2.10 to 2.52 Å", "In2, In3, In4, In5, In6 and In7": "7 O (6 at 2.09 to 2.37 and 1 at 2.63 to 2.76 Å)", "Sn1": "7 O (6 at 2.03 to 2.20 and 1 at 2.60 Å)", "Sn2 and Sn5": "6 O at 2.02 to 2.23 Å [1 more O at 2.87 Å]", "Sn3 and Sn4": "6 O at 2.02 to 2.09 Å [SnO₆ octahedron, angles 79 to 100°]", "Sn6": "7 O at 2.04 to 2.56 Å", "O1, O2, O5, O6, O8, O9 and O12": "2 Sn at 2.05 to 2.13 Å and 2 In (1 at 2.18 to 2.23 and 1 at 2.52 to 2.76 Å)", "O3 and O17": "2 Sn at 2.03 to 2.13 Å and 2 In at 2.23 to 2.37 Å", "O4, O13, O20, O21 and O22": "3 In at 2.09 to 2.33 Å and 1 Sn at 2.08 to 2.11 Å", "O7": "1 Sn at 2.02 Å and 2 In at 2.11 and 2.15 Å", "O10": "2 Sn at 2.06 and 2.08 Å and 1 In at 2.13 Å", "O11 and O16": "2 Sn (1 at 2.05 to 2.06 and 1 at 2.56 to 2.60 Å) and 2 In at 2.13 to 2.19 Å", "O14 and O18": "2 Sn at 2.04 to 2.32 Å and 2 In at 2.11 to 2.28 Å", "O15": "1 Sn at 2.04 Å and 3 In (1 at 2.16, 1 at 2.18 and 1 at 2.49 Å)", "O19 and O24": "3 In at 2.11 to 2.24 Å and 1 Sn at 2.19 to 2.20 Å", "O23": "1 Sn at 2.02 Å and 3 In (1 at 2.18, 1 at 2.26 and 1 at 2.29 Å)"}, "shortest_distances_of_other_pairs_Å": {"In–Sn": 3.38, "In–In": 3.38, "Sn–Sn": 3.43}, "lowest_mixture_of_other_formulas": [{"formula": "In2O3", "space_group": "Ia-3", "share_of_atoms": 0.526, "formation_energy_eV_per_atom": -1.851, "structure_is_from": "the Materials Project"}, {"formula": "SnO2", "space_group": "P4_2/mnm", "share_of_atoms": 0.474, "formation_energy_eV_per_atom": -1.869, "structure_is_from": "the Materials Project"}], "energy_above_that_mixture_meV_per_atom": 39}, "measured": ["Measured on In4Sn3O12 (rhombohedral, R-3): density 7.303 g/cm³ (calculated X-ray density, X-ray diffraction).", "Measured on In4Sn3O12 (rhombohedral, fluorite-related, R-3): density 7.3 g/cm³ (theoretical (X-ray) density).", "Measured on In4Sn3O12 (alloy, R-3): optical gap 3.8 eV (film, UV absorption edge).", "Measured on In4Sn3O12 (R-3): optical gap 3.5 eV (rough estimate from transmission spectrum, degenerate n-type sputtered film, optical transmission)."], "structure": {"cell": {"a": 6.214, "b": 6.28, "c": 12.418, "alpha": 99.69, "beta": 99.26, "gamma": 99.4}, "sites": [["In", "1a", 0, 0, 0], ["In", "1a", 0.0014, 0.0001, 0.5053], ["In", "1a", 0.0874, 0.2599, 0.2806], ["In", "1a", 0.2528, 0.5538, 0.0445], ["In", "1a", 0.5366, 0.1795, 0.6495], ["In", "1a", 0.7051, 0.4706, 0.9129], ["In", "1a", 0.7098, 0.4728, 0.4164], ["In", "1a", 0.79, 0.7312, 0.6952], ["Sn", "1a", 0.0821, 0.2639, 0.7804], ["Sn", "1a", 0.2546, 0.5438, 0.5466], ["Sn", "1a", 0.3961, 0.8681, 0.8461], ["Sn", "1a", 0.3989, 0.8659, 0.3477], ["Sn", "1a", 0.5314, 0.1893, 0.147], ["Sn", "1a", 0.7909, 0.7311, 0.1917], ["O", "1a", 0.0806, 0.9118, 0.2917], ["O", "1a", 0.0861, 0.9382, 0.8072], ["O", "1a", 0.2168, 0.2991, 0.6443], ["O", "1a", 0.2191, 0.2773, 0.1373], ["O", "1a", 0.2939, 0.5526, 0.8727], ["O", "1a", 0.2999, 0.5591, 0.3832], ["O", "1a", 0.3417, 0.9788, 0.5006], ["O", "1a", 0.3511, 0.9564, 0.01], ["O", "1a", 0.4379, 0.7722, 0.684], ["O", "1a", 0.4612, 0.7522, 0.1928], ["O", "1a", 0.4808, 0.1815, 0.8179], ["O", "1a", 0.4924, 0.1754, 0.3099], ["O", "1a", 0.5633, 0.452, 0.5561], ["O", "1a", 0.5738, 0.4406, 0.0571], ["O", "1a", 0.7076, 0.8056, 0.8861], ["O", "1a", 0.7156, 0.8106, 0.3901], ["O", "1a", 0.7977, 0.0399, 0.1412], ["O", "1a", 0.808, 0.4504, 0.2523], ["O", "1a", 0.8265, 0.0466, 0.6458], ["O", "1a", 0.8275, 0.4453, 0.7567], ["O", "1a", 0.9671, 0.6919, 0.0608], ["O", "1a", 0.9795, 0.2852, 0.9337], ["O", "1a", 0.9858, 0.6834, 0.5573], ["O", "1a", 0.9874, 0.2875, 0.4392]], "relaxed_in": "r²SCAN", "before_relaxation": {"source": "a calculated one from the Materials Project", "space_group": "P1", "cell": {"a": 6.31, "b": 6.339, "c": 12.621, "alpha": 99.45, "beta": 99.37, "gamma": 99.26}, "sites": [["In", "1a", 0, 0, 0], ["In", "1a", 0.0009, 0.0006, 0.5032], ["In", "1a", 0.0882, 0.262, 0.2798], ["In", "1a", 0.2574, 0.5537, 0.0443], ["In", "1a", 0.5355, 0.1765, 0.6484], ["In", "1a", 0.707, 0.4673, 0.9132], ["In", "1a", 0.7109, 0.4708, 0.416], ["In", "1a", 0.7947, 0.7296, 0.6931], ["Sn", "1a", 0.0835, 0.2642, 0.7785], ["Sn", "1a", 0.2593, 0.551, 0.5455], ["Sn", "1a", 0.3986, 0.8667, 0.8456], ["Sn", "1a", 0.3995, 0.8652, 0.3473], ["Sn", "1a", 0.5306, 0.182, 0.1471], ["Sn", "1a", 0.7938, 0.7302, 0.1915], ["O", "1a", 0.0804, 0.914, 0.2947], ["O", "1a", 0.0881, 0.9371, 0.8038], ["O", "1a", 0.2178, 0.2982, 0.6419], ["O", "1a", 0.2228, 0.2782, 0.1376], ["O", "1a", 0.2981, 0.5505, 0.8729], ["O", "1a", 0.3041, 0.5564, 0.3807], ["O", "1a", 0.3399, 0.9608, 0.5025], ["O", "1a", 0.3481, 0.9579, 0.0075], ["O", "1a", 0.4459, 0.7691, 0.6856], ["O", "1a", 0.4654, 0.768, 0.1901], ["O", "1a", 0.4832, 0.1802, 0.8166], ["O", "1a", 0.4916, 0.176, 0.311], ["O", "1a", 0.5635, 0.4486, 0.5545], ["O", "1a", 0.5776, 0.4414, 0.0589], ["O", "1a", 0.7097, 0.8036, 0.8891], ["O", "1a", 0.7149, 0.8085, 0.3888], ["O", "1a", 0.8031, 0.0419, 0.1401], ["O", "1a", 0.8081, 0.4486, 0.2529], ["O", "1a", 0.8264, 0.0466, 0.6431], ["O", "1a", 0.8275, 0.4443, 0.7565], ["O", "1a", 0.9728, 0.6916, 0.0628], ["O", "1a", 0.9836, 0.2857, 0.9331], ["O", "1a", 0.9856, 0.6827, 0.5564], ["O", "1a", 0.9912, 0.2901, 0.4383]]}}, "notes_on_the_results": {"notes": ["Through its 7 O, each In shares edges with 4 to 6 In and 3 to 5 Sn, and corners with 0 to 2 In and 1 to 3 Sn. Through its 6 to 7 O, each Sn shares edges with 3 to 8 In and 0 to 2 Sn, and corners with 1 to 5 In and 2 to 3 Sn.", "The formation energy is relative to tetragonal In, grey Sn and O₂ molecules.", "Another structure of this formula, one from the Materials Project in space group P-1, is level with the crystal, and has nearly the same volume.", "No moments survive from a start with parallel spins.", "The band gap is indirect, from the zone-boundary point k = (0, 0.5, 0) to Γ. The least direct gap lies at Γ. Here k is in the reciprocal axes of the conventional cell."]}, "run_times": {"relaxation_and_ground_state": ["The learned potential PET-MAD, first guess at the structure, which DFT may not use (38 atoms): 16 s on 4 vCPUs (AMD EPYC).", "r²SCAN single point, 3 runs (38 atoms): from 11 s (18 k-points) to 48 s (100 k-points) on 16 vCPUs (AMD EPYC), summing to 89 s.", "r²SCAN relaxation (38 atoms, 24 k-points, 5 steps): 32 s on 16 vCPUs (AMD EPYC).", "r²SCAN single point with band energies, 2 runs (38 atoms, 24 k-points): 26 s (bands at 53 k-points) and 71 s (bands at 108 k-points) on 16 vCPUs (AMD EPYC).", "r²SCAN+SOC single point with band energies (38 atoms, 18 k-points, bands at 13 k-points): 54 s on 16 vCPUs (AMD EPYC).", "Together these used 74 vCPU-minutes."]}}